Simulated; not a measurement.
{"formula": "TiSb3(PO4)6", "space_group": "R3", "property": "effective masses", "method": {"name": "r²SCAN+U without spin–orbit coupling or phonons, as the bare bands' conductivity masses, averaged over each edge's carriers at 300 K", "program": "The DFT code and BoltzTraP2 26.3.1"}, "notes": ["A carrier's mass is the harmonic mean over directions.", "The distance to the next band is the least at one k-point, among the states within 0.1 eV of the edge.", "The masses are averaged over magnetic domains.", "The moments are held in their order, which a real crystal may have lost at 300 K. Another order, even of nearly the same energy, can halve or double a heavy mass.", "These masses can depend strongly on the U, and with the same U two codes differed by a quarter in one of our tests. Real carriers in such a crystal may hop as small polarons, which are left out.", "The remaining notes are on the crystal's structure and ground state.", "r²SCAN+U can choose the wrong magnetic order, or give one to a crystal that really has none."], "caution": "Some of these results are doubtful; see the notes after them.", "structure": {"cell": {"a": 8.339, "c": 22.813}, "sites": [["Ti", "3a", 0, 0, 0.0012], ["Sb", "3a", 0, 0, 0.2055], ["Sb", "3a", 0, 0, 0.5085], ["Sb", "3a", 0, 0, 0.7164], ["P", "9b", 0.0073, 0.2916, 0.1084], ["P", "9b", 0.0007, 0.7107, 0.607], ["O", "9b", -0.0446, 0.1735, 0.7713], ["O", "9b", 0.0162, 0.2001, 0.052], ["O", "9b", 0.0732, 0.8563, 0.2543], ["O", "9b", 0.0838, 0.8623, 0.5584], ["O", "9b", 0.1887, 0.4448, 0.8246], ["O", "9b", 0.1529, 0.7053, 0.3299], ["O", "9b", 0.1396, 0.6471, 0.6172], ["O", "9b", 0.2067, 0.4445, 0.1255]], "relaxed_in": "r²SCAN+U (U = 1.4 eV on Ti)", "starting_structure": "a calculated one from the Materials Project"}, "values": {"electron_mass_mₑ": 4.0, "electron_masses_by_direction_mₑ": {"in the ab plane": 3.3, "along c": 6.8}, "electron_density_of_states_mass_mₑ": 2.8, "effective_density_of_conduction_states_at_300_K_per_cm3": 1.2e+20, "distance_to_the_next_conduction_band_of_its_spin_eV": 0.15, "hole_mass_mₑ": 7.0, "hole_masses_by_direction_mₑ": {"in the ab plane": 5.6, "along c": 13}, "hole_density_of_states_mass_mₑ": 5.6, "effective_density_of_valence_states_at_300_K_per_cm3": 3.3e+20, "distance_to_the_next_valence_band_of_its_spin_eV": 2.87}, "ground_state": {"method": "r²SCAN+U", "program": "dft", "energy_above_hull_meV_per_atom": 20, "magnetic_order": "antiferromagnetic", "kind_of_order_is_decided_in_this_method": false}, "notes_on_the_results": {"notes": ["The gap of these bands, 0.47 eV, is well under HSE06's, 1.24, so their edges may be other states than the real ones, or have other shapes.", "The magnetic cell is twice as large as the crystal's primitive cell. That folds the bands, so the next band can be the same one, brought from another wavevector.", "The remaining notes are on the crystal's structure and ground state.", "The crystal's relaxation moved far from the starting structure.", "Started from a learned potential's guess instead, DFT relaxes the crystal into another form, with space group R3 and 13.22 Å³ per atom, which is 4 meV per atom lower.", "Where a spin is spread over several atoms, as here, the gap in r²SCAN+U was mostly from a tenth to nearly all of HSE06's in our tests."], "on_the_method": {"known_error": "We have no test on magnets or on bands as narrow as its electrons' and holes', whose masses depend strongly on the functional and the U, and whose real carriers often hop as small polarons."}}, "run_times": {"this_property": ["r²SCAN+U single point with band energies, 5 runs (68 atoms, 54 k-points, spin-polarised): from 2.3 min (bands at 31 k-points) to 21 min (bands at 320 k-points) on 16 vCPUs (AMD EPYC), summing to 56 min.", "BoltzTraP2, band interpolation and Boltzmann transport (68 atoms, 16 bands, 310 irreducible k-points): 5 s on 4 vCPUs (AMD EPYC).", "Together these used 15 vCPU-hours."]}}